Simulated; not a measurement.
{"formula": "RhPtIn2", "space_group": "P4/mmm", "property": "Bader charges", "method": {"name": "r²SCAN, with Bader's analysis of the density", "program": "our DFT code", "known_error": "In our tests on over 100 crystals, our DFT code's and VASP's mean charges of an element differed by 0.01 e in the median, and by about 0.3 e at most, in perchlorates, where our DFT code's match a calculation with all the electrons."}, "notes": ["A Bader charge is not an oxidation state: in a salt it's usually smaller, and in an alloy it also counts how the atoms share the space.", "Our own script averages the atoms' charges, and gives any maximum of the density on a bond between two like atoms of a non-metal or metalloid to those atoms.", "Electrons between the atoms, as in an electride, count as an atom's unless the density has a maximum there.", "The values leave out spin–orbit coupling."], "caution": "The crystal's structure or ground state is in some doubt; see the notes after the results.", "values": {"mean_charges_e": {"Rh": -0.56, "Pt": -0.99, "In": 0.78}, "mean_basin_volumes_Å3": {"Rh": 17.9, "Pt": 20.6, "In": 14.8}}, "structure": {"cell": {"a": 4.304, "c": 3.677}, "sites": [["Rh", "1a", 0, 0, 0], ["Pt", "1c", 0.5, 0.5, 0], ["In", "2e", 0, 0.5, 0.5]], "relaxed_in": "r²SCAN", "starting_structure": "a calculated one from the Alexandria database"}, "ground_state": {"method": "r²SCAN", "program": "our DFT code", "energy_above_hull_meV_per_atom": 75, "magnetic_order": "none"}, "notes_on_the_results": {"notes": ["The remaining notes are on the crystal's structure and ground state.", "The crystal's relaxation moved far from the starting structure.", "The crystal's relaxation began in space group Cmmm with 4 atoms in the primitive cell, and ended within 0.03 Å of the higher symmetry of space group P4/mmm."]}, "run_times": {"this_property": ["Our DFT code, r²SCAN single point with Bader charges (4 atoms, 3,042 k-points): 41 s on 4 vCPUs (Intel Xeon)."]}}